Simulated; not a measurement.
{"formula": "KYCu2Sb2", "space_group": "P-3m1", "property": "Bader charges", "method": {"name": "r²SCAN+rVV10, with Bader's analysis of the density", "program": "our DFT code", "known_error": "In our tests on over 100 crystals, our DFT code's and VASP's mean charges of an element differed by 0.01 e in the median, and by about 0.3 e at most, in perchlorates, where our DFT code's match a calculation with all the electrons."}, "notes": ["A Bader charge is not an oxidation state: in a salt it's usually smaller, and in an alloy it also counts how the atoms share the space.", "Our own script averages the atoms' charges, and gives any maximum of the density on a bond between two like atoms of a non-metal or metalloid to those atoms.", "Electrons between the atoms, as in an electride, count as an atom's unless the density has a maximum there.", "The values leave out spin–orbit coupling."], "values": {"mean_charges_e": {"K": 0.77, "Y": 1.74, "Cu": -0.3, "Sb": -0.96}, "mean_basin_volumes_Å3": {"K": 22.4, "Y": 15.9, "Cu": 19.2, "Sb": 37.0}}, "structure": {"cell": {"a": 4.397, "c": 9.001}, "sites": [["K", "1a", 0, 0, 0], ["Y", "1b", 0, 0, 0.5], ["Cu", "2d", "1/3", "2/3", 0.308], ["Sb", "2d", "1/3", "2/3", 0.7185]], "relaxed_in": "r²SCAN+rVV10", "starting_structure": "a calculated one from the Alexandria database"}, "ground_state": {"method": "r²SCAN+rVV10", "program": "our DFT code", "energy_above_hull_meV_per_atom": 3, "magnetic_order": "none"}, "repeats": [{"of": "Bader's analysis", "report": ["The program critic2 divided VASP's r²SCAN+rVV10 density of our DFT code's structure among the atoms by Bader's method.", "Bader charges, in e, as each element's mean: K +0.77, Y +1.73, Cu −0.30 and Sb −0.95."]}], "run_times": {"this_property": ["Our DFT code, r²SCAN+rVV10 single point with Bader charges (6 atoms, 726 k-points): 31 s on 4 vCPUs (Intel Xeon)."]}}